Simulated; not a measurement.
{"formula": "C12H11N3O5", "space_group": "P2_1", "property": "spin–orbit splittings at the band edges", "method": {"name": "r²SCAN with spin–orbit coupling", "program": "dft", "known_error": "In our tests on 11 semiconductors with no atom heavier than tellurium, r²SCAN's split-off energies were typically 5% under the measured ones (in Carrier and Wei, arXiv:cond-mat/0403409), while its gaps are usually too narrow, and its spin splittings have had only one test against measurement (Sakano et al., arXiv:1205.3005)."}, "notes": ["The bands, and so the gap, were made self-consistent with spin–orbit coupling, with no atom moved.", "Coordinates of k are in the reciprocal axes of the conventional cell.", "The remaining notes are on the crystal's structure and ground state.", "In a crystal of molecules, the gap in r²SCAN+rVV10 was typically 35 to 45% narrower than by G₀W₀ in our tests."], "values": {"r²SCAN_gap_without_the_coupling_eV": 2.3, "r²SCAN_gap_with_the_coupling_eV": 2.3, "valence_top_at": "near k = (0, 0.48, 0)", "conduction_bottom_at": "zone-boundary point k = (0, 0, 0.5)", "valence_spin_splitting_meV": 0, "conduction_spin_splitting_meV": 0, "conduction_spin_splitting_coefficient_α_eV_Å": "under 0.05"}, "structure": {"cell": {"a": 10.89, "b": 4.506, "c": 11.806, "beta": 97.84}, "sites": [["C", "2a", 0.0607, 0, 0.2697], ["C", "2a", 0.1283, 0.3228, 0.4384], ["C", "2a", 0.14, 0.9056, 0.9116], ["C", "2a", 0.1472, 0.2199, 0.3316], ["C", "2a", 0.2095, 0.5233, 0.499], ["C", "2a", 0.2143, 0.6911, 0.9667], ["C", "2a", 0.25, 0.3201, 0.2802], ["C", "2a", 0.2589, 0.9184, 0.7609], ["C", "2a", 0.3101, 0.6258, 0.451], ["C", "2a", 0.3156, 0.5801, 0.9162], ["C", "2a", 0.3295, 0.5303, 0.3422], ["C", "2a", 0.3362, 0.7014, 0.8099], ["H", "2a", 0.0485, 0.2429, 0.4751], ["H", "2a", 0.0605, 0.997, 0.9453], ["H", "2a", 0.1048, 0.1823, 0.7672], ["H", "2a", 0.1952, 0.6058, 0.0481], ["H", "2a", 0.1917, 0.5972, 0.5822], ["H", "2a", 0.1933, 0.0537, 0.1624], ["H", "2a", 0.2715, 1.0251, 0.681], ["H", "2a", 0.3746, 0.7849, 0.4945], ["H", "2a", 0.373, 0.2885, 0.044], ["H", "2a", 0.4118, 0.6217, 0.7673], ["H", "2a", 0.4535, 0.2704, 0.9253], ["O", "2a", 0.0328, 0.421, 0.6874], ["O", "2a", 0.0874, 0.9031, 0.1738], ["O", "2a", 0.2695, 0.2095, 0.1808], ["O", "2a", 0.4329, 0.6432, 0.1906], ["O", "2a", 0.4841, 0.2769, 0.6397], ["N", "2a", 0.1625, 0.016, 0.8106], ["N", "2a", 0.3898, 0.3691, 0.9676], ["N", "2a", 0.4323, 0.656, 0.2951]], "relaxed_in": "r²SCAN+rVV10", "starting_structure": "a measured one from the Crystallography Open Database"}, "ground_state": {"method": "r²SCAN+rVV10", "program": "dft", "energy_above_hull_meV_per_atom": 290, "magnetic_order": "none"}, "notes_on_the_results": {"notes": ["Without the coupling, neither edge is a threefold level that lies clear of the other bands, so no split-off energy is given.", "Spins at the valence edge: the band's two branches lie within 1 meV of each other. The edge lies 0.029 Å⁻¹ from the zone-boundary point k = (0, 0.5, 0), where time reversal makes them meet, and 3.5 meV higher than the band there. That is more than the splitting, so the edge has been moved by something else, and no linear coefficient describes it.", "Spins at the conduction edge: the band's two branches lie within 1 meV of each other. Near the zone-boundary point k = (0, 0, 0.5) they have no splitting that is linear in k, or one with a coefficient under 0.05 eV Å."]}, "run_times": {"this_property": ["r²SCAN single point, 2 runs (62 atoms): 12 s (20 k-points) and 18 s (72 k-points) on 16 vCPUs.", "r²SCAN single point with band energies, 3 runs (62 atoms, 20 k-points): from 15 s (bands at 35 k-points) to 43 s (bands at 61 k-points) on 16 vCPUs, summing to 73 s.", "r²SCAN+SOC single point with band energies (62 atoms, 20 k-points, with a search for the band edges over many further k-points): 94 s on 16 vCPUs (AMD EPYC).", "Together these used 53 vCPU-minutes."]}}